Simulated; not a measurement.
{"formula": "TiTaGe2As2", "space_group": "P4mm", "property": "Bader charges", "method": {"name": "r²SCAN, with Bader's analysis of the density", "program": "our DFT code", "known_error": "In our tests on over 100 crystals, our DFT code's and VASP's mean charges of an element differed by 0.01 e in the median, and by about 0.3 e at most, in perchlorates, where our DFT code's match a calculation with all the electrons."}, "notes": ["A Bader charge is not an oxidation state: in a salt it's usually smaller, and in an alloy it also counts how the atoms share the space.", "Our own script averages the atoms' charges, and gives any maximum of the density on a bond between two like atoms of a non-metal or metalloid to those atoms.", "Electrons between the atoms, as in an electride, count as an atom's unless the density has a maximum there.", "The values leave out spin–orbit coupling."], "values": {"mean_charges_e": {"Ti": 1.42, "Ta": 1.33, "Ge": -0.48, "As": -0.89}, "mean_basin_volumes_Å3": {"Ti": 10.2, "Ta": 14.2, "Ge": 17.1, "As": 20.8}}, "structure": {"cell": {"a": 3.562, "c": 7.905}, "sites": [["Ti", "1a", 0, 0, 0], ["Ta", "1b", 0.5, 0.5, 0.4701], ["Ge", "2c", 0.5, 0, 0.7363], ["As", "1a", 0, 0, 0.3397], ["As", "1b", 0.5, 0.5, 0.1207]], "relaxed_in": "r²SCAN", "starting_structure": "a calculated one from the Open Quantum Materials Database"}, "ground_state": {"method": "r²SCAN", "program": "our DFT code", "energy_above_hull_meV_per_atom": 62, "magnetic_order": "none"}, "run_times": {"this_property": ["Our DFT code, r²SCAN single point with Bader charges (6 atoms, 968 k-points): 27 s on 4 vCPUs (AMD EPYC)."]}}